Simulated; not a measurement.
{"formula": "La4PNS2", "space_group": "P2/m", "property": "orbital make-up of the electronic states", "method": {"name": "r²SCAN, with Löwdin's projections of the states", "program": "our DFT code", "known_error": "In our tests on 61 crystals, our DFT code and VASP agreed within 0.05 eV on a centre and 1 point on a share nine times in ten, but another choice of orbitals often changes a share by 10 to 60% of itself, and typically moves a centre by 0.1 eV, or by 0.3 for an early metal's d and 0.7 for a metal's p."}, "notes": ["Our DFT code projects the states on free atoms' orbitals, made orthogonal by Löwdin's method, and our own script averages over energy, so counts and shares are approximate.", "A shell's centre is the mean energy of the middle 80% of its filled states, over all its element's atoms, and its marks are the means around their 10% and 90% points. Its count includes its share of the bonds, so a formally empty shell has one too.", "What a shell has below the lowest energy that is counted, as in the 2s bands of N, O and F, is left out, so its count can be short.", "Energies are from the Fermi level, and states are counted down to −12 eV. A shell may have gaps between its marks, so its centre is a mean and needn't be a level. Weight in a distant band can pull a mark far out, and the centre too.", "Densities of states are of both spins, and are converged to about 5%, except beside narrow peaks and in dips. Those at the Fermi level are averaged over about 0.1 eV, so beside a steep edge they take in its tail.", "The rest of the states lies in shells that aren't named, such as most elements' outer s, or in no orbital, as between the atoms. Most metals' empty p shells aren't projected on, so their neighbours' counts and shares take in part of that weight.", "The d shell of La is wide enough to take in part of the neighbours' states, so its weight in the filled states and at the Fermi level can be too high.", "The f shell of La is empty in the free atom, so its count is mixed in from other states, and its weight in the filled states and at the Fermi level depends much on the projection."], "values": {"filled_shells": {"La 5d": {"electrons_per_atom": 1.8, "centre_eV": -2.86, "lower_mark_eV": -5.6, "upper_mark_eV": -0.4}, "La 4f": {"electrons_per_atom": 0.2, "centre_eV": -2.46, "lower_mark_eV": -4.5, "upper_mark_eV": -0.2}, "P 3p": {"electrons_per_atom": 3.7, "centre_eV": -2.58, "lower_mark_eV": -3.5, "upper_mark_eV": -2.3}, "N 2p": {"electrons_per_atom": 4.0, "centre_eV": -2.56, "lower_mark_eV": -3.2, "upper_mark_eV": -2.3}, "S 3p": {"electrons_per_atom": 4.6, "centre_eV": -4.22, "lower_mark_eV": -4.9, "upper_mark_eV": -2.9}}, "states_at_the_fermi_level_per_eV_per_atom": 0.34, "mean_states_per_eV_per_atom_in_ranges_from_the_fermi_level": {"−1.5 to 0 eV": 0.17, "−0.3 to 0 eV": 0.35, "0 to 0.3 eV": 0.34, "0 to 1.5 eV": 0.57}, "shares_at_the_fermi_level_percent": {"La 5d": 76, "La 4f": 12, "S 3p": 4, "P 3p": 3, "N 2p": 2, "the rest": 4}, "states_at_the_fermi_level_per_eV_per_atom_of_its_element": {"La 5d": 0.52, "La 4f": 0.083, "P 3p": 0.07, "N 2p": 0.042, "S 3p": 0.054}}, "structure": {"cell": {"a": 7.069, "b": 4.069, "c": 7.181, "beta": 109.1}, "sites": [["La", "2m", 0.2762, 0, 0.7793], ["La", "2n", 0.2621, 0.5, 0.2325], ["P", "1a", 0, 0, 0], ["N", "1e", 0.5, 0.5, 0], ["S", "1f", 0, 0.5, 0.5], ["S", "1g", 0.5, 0, 0.5]], "relaxed_in": "r²SCAN", "starting_structure": "a calculated one from the Alexandria database"}, "ground_state": {"method": "r²SCAN", "program": "our DFT code", "energy_above_hull_meV_per_atom": 66, "magnetic_order": "none"}, "notes_on_the_results": {"notes": ["Within 1.5 eV of the Fermi level the density of states, per eV and atom and averaged over about 0.1 eV, is highest (1.09) at the upper end of that range. Unaveraged, it is under 0.002, as in a gap or a very light band, from about −1.91 to −1.31 eV."]}, "run_times": {"this_property": ["Our DFT code, r²SCAN single point with density of states (8 atoms, 324 k-points, 1,600-point k-mesh for the density of states): 25 s on 16 vCPUs (AMD EPYC)."]}}